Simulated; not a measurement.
{"formula": "Ti4CrMn5", "space_group": "P4/mmm", "property": "optical response and colour of a metal", "method": {"name": "r²SCAN", "program": "dft", "known_error": "In our tests on 21 metals, its reflectance near 633 nm missed the measured one by 4 percentage points in the median, but by 19 to 28 in copper, TiN and AuAl₂, and in an earlier test by 38 in VN."}, "notes": ["The spectrum is that of independent particles, without local fields or spin–orbit coupling. The free electrons' damping isn't calculated, but taken as 0.1 eV. The transitions between bands are smeared by 0.1 eV, and their lifetimes, which would smooth peaks and dips, are left out.", "A reflectance is a flat surface's at normal incidence, and the colour is that of its mirror reflection in daylight. They and ε are means over polarisations. The film is free-standing and has that mean ε, and the sunlight is AM1.5G. The sphere is far smaller than the wavelength, and a value for a range is a mean over photon energy. The dip is the lowest clear local minimum from 390 to 750 nm, and its place is only rough.", "These are the figures of the magnetic order that is given, and can change much with that order. The plasma energy and colour can be far off if the moments are false.", "The lowest plasmon is taken as the first energy at which ε₁ rises through zero with an ε₂ under 2, or under 5 if that zero is sharp. The strongest peak of energy loss can lie far higher. Over 8 eV ε₁ often grazes zero, so the plasmon can be many eV wide, and another zero could have counted. Its energy hasn't been tested against measurement.", "The remaining notes are on the crystal's structure and ground state.", "r²SCAN puts the magnetic metals Cr, Fe and Co too low in energy beside many of their compounds, so one that has been made can seem unstable, most of all where that element is among its competing phases.", "r²SCAN can give a metal moments that are too large, or that the real one lacks, and can choose the wrong order.", "r²SCAN's large moments on Mn made several metals' volumes over 5% too large in our tests."], "structure": {"cell": {"a": 3.015, "c": 15.341}, "sites": [["Ti", "2g", 0, 0, 0.2042], ["Ti", "2g", 0, 0, 0.3961], ["Cr", "1a", 0, 0, 0], ["Mn", "1d", 0.5, 0.5, 0.5], ["Mn", "2h", 0.5, 0.5, 0.0975], ["Mn", "2h", 0.5, 0.5, 0.3001]], "relaxed_in": "r²SCAN", "starting_structure": "a calculated one from the Alexandria database"}, "values": {"unscreened_plasma_energy_of_free_electrons_eV": 4.45, "least_unscreened_plasma_energy_over_polarisations_eV": 4.0, "polarisation_of_plasmon_and_onset": "across c", "lowest_plasmon_eV": 16.01, "interband_onset_eV": null, "reflectance_percent": {"450 nm": 45, "550 nm": 44, "633 nm": 47, "650 nm": 48}, "permittivity_at_633_nm": {"ε1": 2.0, "ε2": 15}, "dip_in_reflectance": {"wavelength_nm": 540, "reflectance_percent": 44}, "interband_ε2": {"0.5 eV": 62, "0.75 eV": 37, "1 eV": 28, "1.25 eV": 24, "1.5 eV": 20, "2 eV": 15, "3 eV": 17, "5 eV": 10}, "colour_CIELAB": {"L*": 73, "a*": 2, "b*": -1, "C*": 2}, "sunlight_absorbed_by_an_opaque_piece_percent": 44, "daylight_through_a_10_nm_film_percent": 29, "width_of_hyperbolic_range_eV": 0.0, "absorption_of_a_small_sphere_in_water_um2_per_um3": {"400 to 700 nm": 13, "700 to 1350 nm": 6.4}, "mean_interband_ε2_from_800_to_2500_nm": 31}, "ground_state": {"method": "r²SCAN", "program": "dft", "energy_above_hull_meV_per_atom": 11, "magnetic_order": "ferrimagnetic"}, "notes_on_the_results": {"notes": ["The free electrons' plasma energy is 4.45 eV (4.7 across c and 4.0 along c). The plasmon is given for light polarised across c, where the crystal conducts best. That polarisation's ε₁ first rises through zero at 1.87 eV, but with an ε₂ of 16 that is too damped to count as a plasmon. The lowest zero that is sharp, or has little loss, is the plasmon at 16.01 eV.", "Up to 8 eV, the mean ε₂ of the transitions between bands has a local peak of 22 at 3.9 eV. For light polarised across c, the ε₂ of the transitions between bands is already over 1 at 0.3 eV, the lowest energy that is looked at, so no onset is given. A clear window, in which it stays under 1 just above the plasmon, is looked for only where the plasmon lies under 5 eV.", "At 633 nm, depending on the polarisation, it reflects 48% across c and 45% along c, a contrast of 3 points.", "The absorption of a small sphere of it in water has no strong, clear peak between 0.5 and 5 eV, but rises to 42 μm² per μm³ by 5 eV. The sphere's plasmon needs ε₁ near −3.5 and a small ε₂.", "From 1.71 eV to 1.86 eV, ε₁ is negative for one polarisation and positive for another, and that is the widest of several such stretches. But to count as hyperbolic it has to be larger in size than ε₂ in both, and no such range is 0.05 eV wide. Within that stretch it comes nearest at 1.78 eV, where ε is −1.3 + 17i across c and 1.1 + 15i along c."]}, "run_times": {"this_property": ["r²SCAN single point with independent-particle optics (10 atoms, 676 k-points, 338-point k-mesh for the optics, 167 bands, k·p interpolation between the k-points, spin-polarised): 85 s on 16 vCPUs (AMD EPYC)."]}}